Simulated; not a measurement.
{"formula": "WB2", "space_group": "P6_3/mmc", "property": "dilute substitutional solute", "of": {"solute": "Si"}, "method": {"name": "r²SCAN supercell, relaxed in a fixed cell and corrected for its strain", "program": "dft", "known_error": "In pure non-magnetic metals, plain r²SCAN missed 22 measured heats of solution by 0.13 eV on average and up to 0.5, 32 changes of volume by 0.6 Å³ and up to 3.8, with transition metals' the worst, and 18 bindings with a vacancy by 0.07 eV and up to 0.2, and all three heats at saturation were 0.3 to 0.7 eV too high; no compound was checked."}, "notes": ["One atom of Si took the place of one of B or W in a supercell of 108 atoms that repeats every 9.0 Å, and the atoms were relaxed in the fixed cell. Each of four unlike sites was calculated.", "An element's sites are numbered in the order in which the structure lists them.", "The values leave out spin–orbit coupling.", "The remaining notes are on the crystal's structure and ground state.", "A real form can lie above another if it is made at high pressure or temperature. DFT can also misrank two forms, as r²SCAN puts rutile above anatase, and hcp Co above bcc."], "values": {"replaces": "B", "site": ["B", "4f", "1/3", "2/3", 0.0232], "heat_of_solution_from_its_element_eV": 1.51, "chemical_potential_of_the_replaced_atom_for_that_heat_from_its_element_eV": -0.25, "heat_of_solution_at_saturation_eV": 1.72, "change_of_volume_Å3_per_solute_atom": 7.1}, "structure": {"cell": {"a": 3.01, "c": 13.971}, "sites": [["W", "4f", "1/3", "2/3", 0.6354], ["B", "2b", 0, 0, 0.25], ["B", "2c", "1/3", "2/3", 0.25], ["B", "4f", "1/3", "2/3", 0.0232]], "relaxed_in": "r²SCAN", "starting_structure": "a measured one from the Crystallography Open Database"}, "ground_state": {"method": "r²SCAN", "program": "dft", "energy_above_hull_meV_per_atom": 34, "magnetic_order": "none"}, "notes_on_the_results": {"notes": ["Its heat of solution on B3 is 1.51 eV, counted from Si (space group Fd-3m). That is for the growth of the host that favours the solute most, with a chemical potential, counted from the element at 0 K, of −0.25 eV for B, in equilibrium with solid WB₃ (structure by analogy) and solid WB from the Materials Project. The heat would be 2.99 eV on W, 3.84 eV on B1 and 4.00 eV on B2, in the growth that favours each. At saturation the heat on B3 is 1.72 eV, with chemical potentials, counted from the elements at 0 K, of −0.21 eV for Si and −0.25 eV for B, in equilibrium with solid WB₃ (structure by analogy), solid WB from the Materials Project and solid WSi₂ from the Materials Project. That heat depends on how stable solid WB₃ really is, for which only a predicted structure was used. The higher the heat at saturation, the less dissolves.", "With the Si on B3, relaxing moves the nearest atoms: 3 B by 0.15 Å outwards; 1 W by 0.08 Å outwards. The Si ends 0.02 Å off the site, and as nearest neighbours has 3 B at 2.02 Å and 4 W at 2.32 to 2.40 Å. By the cell's stress and the host's bulk modulus, each atom of Si would swell the crystal by 7.1 Å³, or 78% of a mean atom's volume. For the fixed cell's strain, 0.04 eV has been taken off its energy there. For a large misfit, larger cells changed the heats by up to 0.2 eV in our three tests, and may change them by more. This state has no moments, and no run started with one on the solute.", "On W the Si would change the volume by +0.3 Å³, has a moment of 0.11 μB, and has 10 B at 1.91 to 2.64 Å. On B1 it would change the volume by +9.1 Å³, has next to no moment, and has 3 B at 1.89 Å. On B2 it would change the volume by +9.3 Å³, has next to no moment, and has 3 B at 1.89 Å.", "No site between the atoms was calculated. Each cell was relaxed again after the Si had been pushed 0.3 Å off its place, so that no symmetry could hold it. That gained no more than 0.02 eV. A lower form may still have been missed. Zero-point motion and the entropy of vibrations are left out.", "The remaining notes are on the crystal's structure and ground state.", "The crystal lies 34 meV per atom above another structure of this formula, one from our own calculations in space group P6_3/mmc too but with its atoms arranged differently."]}, "run_times": {"this_property": ["Choice of a supercell: 2 s on 16 vCPUs (AMD EPYC).", "r²SCAN single point (12 atoms, 2,205 k-points): 9 s on 16 vCPUs (AMD EPYC).", "r²SCAN single point, 10 runs: from 7 s (12 atoms, 2,205 k-points) to 5.7 min (108 atoms, 245 k-points, spin-polarised) on 16 vCPUs (AMD EPYC), summing to 16 min.", "r²SCAN relaxation in a fixed cell, 13 runs (108 atoms, 18 k-points): from 28 s (4 steps) to 3.4 min (spin-polarised, 6 steps) on 16 vCPUs (AMD EPYC), summing to 14 min.", "Together these used 7.9 vCPU-hours.", "Its runs, timed or not, include those on the perfect crystal, but not any shared ones behind its elements' energies and its competing phases."]}}